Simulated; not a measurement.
{"formula": "Ag2TeSe3", "space_group": "Immm", "property": "relaxed structure and formation energy", "method": {"name": "r²SCAN", "program": "dft", "known_error": "On compounds other than oxides and halides in our tests, it missed measured formation enthalpies by 0.06 eV per atom and volumes by 1.6% on average. Its competing phases and elements may have used any of our builds. Put on one zero, their energies agreed within 0.13 meV per atom in nine of ten, but about one magnetic run in fifty ended in another state."}, "notes": ["A learned potential took the relaxation's first steps, and DFT finished it. No distortion of lower symmetry was looked for, except any that an order of spins or orbitals brings, so the crystal may be unstable against one.", "The values with spin–orbit coupling rest on a further run, with no atom moved. All the others leave it out.", "The hull is built from a list of measured and predicted phases of these elements, in the same method. Most of those were relaxed by a learned potential and then loosely by DFT, which in a few left the potential's cell as it was.", "In our tests the cohesive energies of 22 transition metals missed by 0.4 eV per atom on average, and a compound carries its elements' errors in proportion.", "The states at the Fermi level are averaged over about 0.1 eV.", "A label such as Se1 counts that element's sites, in the structure's order.", "The formation energy is relative to fcc Ag, trigonal Te and trigonal Se.", "r²SCAN puts Cu's and Ag's filled d levels too high, so such a compound's gap is typically 0.6 to 1.1 eV too narrow, and can close."], "structure": {"cell": {"a": 4.023, "b": 5.676, "c": 11.949}, "sites": [["Ag", "4i", 0, 0, 0.337], ["Te", "2a", 0, 0, 0], ["Se", "2d", 0.5, 0, 0.5], ["Se", "4j", 0.5, 0, 0.1682]], "relaxed_in": "r²SCAN", "before_relaxation": {"source": "a calculated one from the Alexandria database", "space_group": "Immm", "cell": {"a": 4.04, "b": 5.768, "c": 11.949}, "sites": [["Ag", "4i", 0, 0, 0.3374], ["Te", "2a", 0, 0, 0], ["Se", "2d", 0.5, 0, 0.5], ["Se", "4j", 0.5, 0, 0.1688]]}}, "values": {"formation_energy_eV_per_atom": -0.068, "energy_above_hull_meV_per_atom": 14, "cohesive_energy_eV_per_atom": 2.67, "band_gap_eV": 0.0, "states_at_fermi_level_per_eV_per_atom": 0.26, "unenhanced_sommerfeld_coefficient_mJ_per_K2_per_mol_of_atoms": 0.62, "density_g_per_cm3": 7.06, "volume_Å3_per_atom": 22.74, "magnetic_order": "none", "formation_energy_with_spin_orbit_eV_per_atom": -0.064, "band_gap_with_spin_orbit_eV": 0.0, "states_at_fermi_level_with_spin_orbit_per_eV_per_atom": 0.26, "dimensions_of_bonding": 3, "is_polar": false, "nearest_neighbours_Å": {"Ag–Se": 2.8, "Te–Se": 2.84}, "neighbours": {"Ag": "6 Se (2 at 2.80, 2 at 2.84 and 2 at 2.85 Å) [AgSe₆ octahedron]", "Te": "6 Se at 2.84 Å [TeSe₆ octahedron]", "Se1": "4 Ag at 2.80 Å and 2 Te at 2.84 Å", "Se2": "4 Ag (2 at 2.84 and 2 at 2.85 Å) and 2 Te at 2.84 Å"}, "shortest_distances_of_other_pairs_Å": {"Ag–Ag": 3.9}, "lowest_mixture_of_other_formulas": [{"formula": "AgSe2", "space_group": "Pnnm", "share_of_atoms": 0.667, "formation_energy_eV_per_atom": -0.088, "structure_is_by_analogy": true}, {"formula": "Ag2Se", "space_group": "P2_12_12_1", "share_of_atoms": 0.167, "formation_energy_eV_per_atom": -0.132, "structure_is_from": "the Materials Project"}, {"formula": "Te", "share_of_atoms": 0.167}], "energy_above_that_mixture_meV_per_atom": 13}, "notes_on_the_results": {"notes": ["Through its 6 Se, Ag shares edges with 7 Ag and 5 Te, and corners with 4 Ag (Ag–Se–Ag 178 to 180°) and 2 Te. Through its 6 Se, Te shares edges with 10 Ag and 2 Te, and corners with 4 Ag and 2 Te (Te–Se–Te 180°).", "The crystal lies 14 meV per atom above another structure of this formula, one built by analogy with a form of Ag₂TeS₃, in space group Cc. That structure has a formation energy of −0.082 eV per atom and 26.6 Å³ per atom, and is listed with 12 atoms in its primitive cell. On its own mesh of k-points, that structure's gap is 1.1 eV in r²SCAN.", "No lower state came from starting with parallel spins.", "It has no gap, as the valence and conduction bands overlap, by at least 0.63 eV.", "With spin–orbit coupling it has no gap, as the valence and conduction bands overlap by at least 0.58 eV. Without it there is none, as they overlap by at least 0.63 eV. The two overlaps come from different k-points, so a change in them needn't all be the coupling's."]}, "run_times": {"relaxation_and_ground_state": ["The learned potential PET-MAD, first guess at the structure, which DFT may not use (6 atoms): 15 s on 4 vCPUs (Intel Xeon).", "r²SCAN single point, 5 runs (6 atoms): from 12 s (240 k-points, light settings) to 25 s (576 k-points) on 4 vCPUs (Intel Xeon), summing to 83 s.", "r²SCAN relaxation, 2 runs (6 atoms, 5 steps): 6 s (320 k-points) and 8 s (576 k-points) on 16 vCPUs (AMD EPYC).", "r²SCAN single point with band energies, 2 runs (6 atoms, 320 k-points): 5 s (bands at 249 k-points) and 12 s (bands at 917 k-points) on 16 vCPUs (AMD EPYC).", "r²SCAN single point with band energies, 2 runs (6 atoms, 320 k-points): 17 s (bands at 45 k-points) and 20 s (bands at 43 k-points) on 4 vCPUs (Intel Xeon).", "r²SCAN single point with density of states (6 atoms, 135 k-points, 1,080-point k-mesh for the density of states): 24 s on 4 vCPUs (Intel Xeon).", "r²SCAN+SOC single point with density of states (6 atoms, 135 k-points, 1,080-point k-mesh for the density of states): 12 s on 16 vCPUs (AMD EPYC).", "r²SCAN+SOC single point with band energies (6 atoms, 135 k-points, bands at 13 k-points): 24 s on 4 vCPUs (Intel Xeon).", "Together these used 24 vCPU-minutes."]}}